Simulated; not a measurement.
{"material": "amorphous Al₄₁Mg₂₇Hf₁₈Si₁₄ oxide", "nominal_atomic_percent": {"Al": 16.24, "Hf": 7.13, "Mg": 10.69, "O": 60.4, "Si": 5.54}, "how_its_cells_were_made": "The learned potential PET-MAD-S 1.6 cooled 6 melts of about 98 atoms (starting temperature 3200 to 3600 K) at 70 to 80 K/ps, with its pressure corrected to DFT's, to 45% of their starting temperature, and then to 300 K in a few ps. VASP, in r²SCAN+rVV10 without spin, then relaxed each glass's atoms and volume at 0 K. Springs kept the hot anions from pairing. So fast a quench leaves more disorder than a real glass has, and the composition may really crystallise or unmix.", "cell": "Number 6 of 6. One cell's values scatter about the glass's.", "atoms_in_the_cell": {"Al": 16, "Hf": 7, "Mg": 10, "O": 60, "Si": 6}, "structure": {"method": "A learned potential's quench, last relaxed in r²SCAN+rVV10 by our DFT code.", "cubic_cell_side_angstrom": 10.441, "positions_angstrom": {"Al": [[3.37, 4.13, 1.48], [6.5, 7.45, 7.36], [3.67, 3.35, 6.96], [2.3, 0.9, 1.01], [2.64, 1.31, 5.65], [6.96, 6.07, 3.68], [2.43, 4.74, 9.04], [4.43, 6.67, 0.56], [3.96, 1.41, 8.91], [0.82, 7.61, 8.47], [7.4, 1.12, 4.99], [10.13, 4.6, 8.42], [7.21, 0.75, 2.29], [9.15, 4.65, 3.25], [1.4, 5.99, 3.04], [2.81, 9.42, 8.98]], "Hf": [[8.56, 9.49, 6.92], [0.48, 3.1, 0.89], [10.43, 10.31, 3.29], [1.49, 8.92, 5.63], [7.65, 5.14, 0.45], [9.82, 2.58, 5.87], [9.51, 6.73, 5.66]], "Mg": [[8.68, 7.5, 9.4], [3.32, 9.11, 2.35], [4.66, 5.88, 6.33], [5.75, 9.47, 10.08], [1.55, 2.79, 3.75], [1.64, 5.21, 6.31], [6.03, 8.48, 4.78], [6.91, 4.32, 6.11], [4.75, 9.95, 6.69], [5.31, 4.7, 8.9]], "O": [[2.76, 6.0, 4.27], [4.44, 9.85, 8.58], [4.34, 8.13, 3.65], [1.67, 9.0, 7.69], [7.05, 9.66, 1.38], [3.37, 5.27, 10.44], [5.89, 6.01, 10.29], [5.37, 1.27, 10.0], [10.11, 3.37, 4.03], [10.0, 4.79, 6.57], [3.76, 0.59, 2.05], [3.36, 2.0, 4.17], [4.25, 5.84, 2.16], [9.88, 8.99, 5.29], [1.11, 7.01, 5.86], [3.8, 1.51, 7.07], [9.7, 2.7, 7.98], [9.53, 4.4, 1.46], [2.36, 7.89, 9.76], [2.03, 3.19, 6.08], [2.51, 2.68, 0.78], [8.85, 0.82, 6.1], [6.57, 10.18, 5.8], [10.22, 6.08, 3.7], [8.42, 0.64, 3.54], [7.8, 2.8, 5.38], [4.64, 3.17, 2.23], [9.64, 7.67, 7.61], [8.85, 5.43, 9.31], [1.09, 5.87, 8.36], [7.43, 4.95, 2.48], [1.79, 4.36, 2.42], [5.92, 1.17, 3.49], [7.38, 2.01, 1.16], [7.67, 7.72, 6.01], [9.44, 8.94, 2.23], [0.86, 1.09, 5.1], [8.02, 7.2, 0.81], [9.71, 10.35, 8.35], [10.44, 7.95, 10.1], [1.56, 9.17, 3.65], [1.68, 7.11, 1.76], [3.27, 5.18, 7.46], [0.93, 3.87, 9.55], [9.99, 1.65, 10.38], [7.72, 1.32, 9.04], [3.75, 3.25, 8.8], [7.18, 8.58, 8.54], [6.7, 3.64, 9.77], [5.04, 7.9, 6.51], [0.9, 1.43, 2.26], [6.33, 5.72, 7.49], [2.55, 0.6, 9.68], [7.22, 7.76, 3.25], [8.11, 5.41, 4.82], [5.08, 3.87, 6.16], [4.48, 8.38, 0.75], [5.44, 6.02, 4.49], [3.14, 10.04, 5.61], [1.63, 9.62, 1.15]], "Si": [[6.77, 2.07, 10.13], [7.97, 8.38, 1.91], [4.14, 6.54, 3.61], [1.3, 8.14, 0.59], [4.45, 1.77, 2.98], [9.36, 1.36, 8.93]]}}, "density": {"method": "The volume that VASP's r²SCAN+rVV10 gave after the learned potential's quench.", "known_error": "It was 4% from the measured density (root mean square) in 45 oxide glasses and dense films.", "g_per_cm3": 4.45}, "thermal_conductivity": {"method": "Calculated by the harmonic theory of Allen and Feldman, in r²SCAN+rVV10 without spin, by our plane-wave PAW DFT code. That relaxed the cell's atoms again at its volume, to 0.003 eV/Å, and found its force constants by perturbation theory, at 500 eV and Γ. They were interpolated to 4×4×4 wavevectors, with the long-ranged forces of the Born charges. A mode's diffusivity sums its couplings to the others by the heat flux, and we gave that sum's delta function a Gaussian's standard deviation of 1.4 meV, which is four spacings of the lower half of the modes. The modes have Bose–Einstein statistics, and the structure is frozen at every temperature. Anharmonicity, the long free paths of sound waves, any electrons' heat and a film's interfaces are left out.", "known_error": "It usually reads low, and it failed its check on films. For about 55 bulk oxide glasses at room temperature, it gave a median 0.8 of the measured value, and 0.65 to 1.1 for eight in ten. About a quarter of those were measured as diffusivities, which we multiplied by our own heat capacities. For 19 oxide and nitride films the median was 0.8 too, but that range was 0.5 to 1.6, and it predicted the changes between one laboratory's films no better than assuming none. In–Zn and In–Ga–Zn oxides read 0.45 to 0.75, and no oxide of Hf or Zr could be checked. Other temperatures are nearly unchecked, and the cold values can be much lower still, as Si₃N₄'s was at 100 K.", "at_300_k_w_per_m_k": 1.02, "along_x_y_and_z_at_300_k_w_per_m_k": [0.929, 1.07, 1.07], "by_temperature_w_per_m_k": {"100 K": 0.426, "150 K": 0.648, "200 K": 0.815, "250 K": 0.935, "300 K": 1.02, "400 K": 1.13, "500 K": 1.2, "600 K": 1.24}}, "dielectric_response": {"method": "Perturbation theory in r²SCAN+rVV10 by our DFT code, on a shifted 2×2×2 mesh, with the ions' part from the harmonic modes at Γ. One soft mode can dominate that part in a cell.", "known_error": "These weren't themselves checked against measurements. In 356 oxide cells both constants were a median 2% above those of a method in VASP, whose static constant erred by about 25% against measured oxides. That one was 1.6 to 1.8 times too high for five of nine films with much La or Zr, and only 0.4 to 0.6 of the four highest measured constants, those of Nb₂O₅, SrTa₂O₆, LaLuO₃ and a bismuth borate.", "electronic_dielectric_constant": 3.05, "static_dielectric_constant": 10.4, "mean_born_charges_e": {"Al": 2.77, "Hf": 4.53, "Mg": 2.07, "O": -1.94, "Si": 3.26}}, "run_times": ["r²SCAN+rVV10 relaxation, perturbation theory with a field and Allen–Feldman sums in our DFT code (99 atoms): 441 s on 16 vCPUs (AMD EPYC)."]}